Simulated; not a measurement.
{"material": "GaN with Zn on 25% of the cation sites and Hf on 25% of the cation sites, stress-free", "series": ["GaN with 12 X on cation sites and 12 Hf on cation sites, in a cell of 48 formula units, stress-free: the element X changes", "GaN with 12 Zn on cation sites and 12 X on cation sites, in a cell of 48 formula units, stress-free: the element X changes", "GaN with n Zn on cation sites and n Hf on cation sites, in a cell of 48 formula units, stress-free: the number n changes"], "method": "Plane-wave PAW DFT in our DFT code, with static nuclei, in a neutral periodic cell of 48 formula units, Ga24Zn12Hf12N48. Structures were searched with the learned potential PET-MAD, which also proposed the steps, and relaxed on r²SCAN+rVV10's forces at the k-point (¼, ¼, ¼). Values in r²SCAN, PBEsol and LDA are each relaxed again in that functional, on its own lattice, and HSE06's are single points on the r²SCAN+rVV10 structures. Energies, gaps and charges are taken on four k-points that include Γ, after a search for lower electronic states, which also tries spin in the main method, and in the others if the gap is narrow. A gap is between the last filled and the first empty level there, a defect's included. The smooth cutoff is centred at 570 eV, or 510 eV in HSE06. The cell's size and c/a are free, and it keeps its hexagonal or cubic shape. The cations are in one fixed quasi-random arrangement. Coordinations are Hoppe's effective ones, with their weighted bond lengths. The layered structure is the wurtzite's own cell, relaxed with each column's mean buckling held at zero, so it needn't be a minimum. Rock salt and zinc blende have a quasi-random arrangement of their own. Two cells' levels are lined up by the mean electrostatic potential at their N atoms. There is no vibrational, surface or interface energy.", "known_errors": ["The checks against measurements give mean differences, for r²SCAN+rVV10 unless another method is named. Our marks were set beforehand. A value's is in brackets, and changes between compositions or stresses have to be within 50% of their size, with 80% going the right way.", "The lattice constant a, against AlScN and GaScN films: 0.8% off on 13 values (mark 1%); the changes are 31% off; 9 of 9 go the right way. This met our marks.", "The ratio c/a, against AlScN, AlBN, GaScN and ZnMgO films: 0.9% off on 20 values (mark 1.5%); the changes are 33% off; 12 of 12 go the right way. This met our marks.", "The HSE06 gap, against AlScN, AlBN, AlYN and ZnMgO films: 12% off on 13 values (mark 10%); the changes are 39% off; 7 of 8 go the right way. This missed our marks.", "The dopant's share past which rock salt is lower than wurtzite, against where it first appears in films: 33% off on 4 values (mark 25%). This missed our marks. It's 49% against 35 to 40% in AlScN, 37% against 58% in ZnMgO, and 19% against 30% in AlCrN.", "Other dopants weren't checked, nor the effects of vacancies or strain.", "VASP's r²SCAN+rVV10 differs by 1% on 7 energies (of 339 meV per formula unit on average).", "In undoped crystals, on 33 energies (of 350 meV per formula unit on average), the differences from the RPA are 3% for r²SCAN+rVV10, 5% for r²SCAN, 9% for PBEsol, 6% for LDA and 4% for HSE06.", "A doped cell's stress-free phases are searched twice, the second time harder. So a lower form may remain.", "Another quasi-random arrangement of the dopants changed 36 energies between phases by 5% on average, and 27 meV per formula unit at most."], "energy_over_the_wurtzite_phase_meV_per_formula_unit": {"layered hexagonal (held flat)": {"r²SCAN+rVV10": 191.7, "r²SCAN": 201.0, "PBEsol": 178.3, "LDA": 184.0, "HSE06": 193.0, "methods_agree_on_the_sign": "yes"}, "rock salt": {"r²SCAN+rVV10": 354.2, "r²SCAN": 409.9, "PBEsol": 343.0, "LDA": 347.4, "HSE06": 401.0, "methods_agree_on_the_sign": "yes"}, "zinc blende": {"r²SCAN+rVV10": 30.0, "r²SCAN": 29.6, "PBEsol": 25.0, "LDA": 24.8, "HSE06": 37.5, "methods_agree_on_the_sign": "yes"}}, "lowest_of_these": {"r²SCAN+rVV10": "wurtzite", "r²SCAN": "wurtzite", "PBEsol": "wurtzite", "LDA": "wurtzite", "HSE06": "wurtzite"}, "changes": {"from": "GaN, stress-free", "the layered hexagonal (held flat) phase's energy over the wurtzite phase's, in meV per formula unit": {"r²SCAN+rVV10": -298.5, "r²SCAN": -294.4, "PBEsol": -289.8, "LDA": -303.0, "HSE06": -296.7, "methods_agree_on_the_sign": "yes"}, "the rock salt phase's energy over the wurtzite phase's, in meV per formula unit": {"r²SCAN+rVV10": -537.1, "r²SCAN": -537.2, "PBEsol": -517.5, "LDA": -533.2, "HSE06": -554.1, "methods_agree_on_the_sign": "yes"}, "the zinc blende phase's energy over the wurtzite phase's, in meV per formula unit": {"r²SCAN+rVV10": 16.3, "r²SCAN": 15.6, "PBEsol": 13.4, "LDA": 14.0, "HSE06": 18.6, "methods_agree_on_the_sign": "yes"}, "the wurtzite phase's gap, in eV": {"r²SCAN+rVV10": -0.68, "r²SCAN": -0.66, "PBEsol": -0.59, "LDA": -0.67, "HSE06": -0.75, "methods_agree_on_the_sign": "yes"}, "the wurtzite phase's last filled and first empty levels, in eV": {"HSE06": [0.44, -0.31]}}, "phases": {"wurtzite": {"search": "PET-MAD relaxed 51 starts, of which 51 kept this phase, and r²SCAN+rVV10 refined 2.", "r²SCAN+rVV10": {"a_A": 3.304, "c_A": 5.207, "c_over_a": 1.576, "mean_u": 0.3853, "least_and_most_buckling_of_a_column_A": [0.44, 0.68], "volume_per_cation_site_A3": 24.61, "by_element": {"Ga": {"coordination": 3.9, "bond_A": 1.953, "bader_charge_e": 1.65}, "Zn": {"coordination": 3.9, "bond_A": 2.036, "bader_charge_e": 1.11}, "Hf": {"coordination": 3.9, "bond_A": 2.048, "bader_charge_e": 2.33}, "N": {"coordination": 3.9, "bond_A": 1.996, "bader_charge_e": -1.68}}}, "r²SCAN": {"a_A": 3.311, "c_A": 5.229}, "PBEsol": {"a_A": 3.304, "c_A": 5.211}, "LDA": {"a_A": 3.273, "c_A": 5.16}, "gap_eV": {"r²SCAN+rVV10": 1.69, "r²SCAN": 1.7, "PBEsol": 1.3, "LDA": 1.46, "HSE06": 2.51}}, "layered hexagonal (held flat)": {"r²SCAN+rVV10": {"a_A": 3.445, "c_A": 4.642, "c_over_a": 1.348, "mean_u": 0.5, "least_and_most_buckling_of_a_column_A": [0.0, 0.0], "volume_per_cation_site_A3": 23.85, "by_element": {"Ga": {"coordination": 3.8, "bond_A": 1.977, "bader_charge_e": 1.68}, "Zn": {"coordination": 3.8, "bond_A": 2.059, "bader_charge_e": 1.13}, "Hf": {"coordination": 4.5, "bond_A": 2.089, "bader_charge_e": 2.36}, "N": {"coordination": 3.9, "bond_A": 2.025, "bader_charge_e": -1.71}}}, "r²SCAN": {"a_A": 3.448, "c_A": 4.673}, "PBEsol": {"a_A": 3.445, "c_A": 4.645}, "LDA": {"a_A": 3.414, "c_A": 4.6}, "gap_eV": {"r²SCAN+rVV10": 1.34, "r²SCAN": 1.37, "PBEsol": 0.95, "LDA": 1.08, "HSE06": 2.15}, "last_filled_and_first_empty_levels'_shifts_from_the_wurtzite_phase_eV": {"HSE06": [0.4, 0.04]}}, "rock salt": {"search": "PET-MAD relaxed 51 starts, of which 51 kept this phase, and r²SCAN+rVV10 refined 2.", "r²SCAN+rVV10": {"a_A": 4.349, "volume_per_cation_site_A3": 20.57, "by_element": {"Ga": {"coordination": 5.7, "bond_A": 2.122, "bader_charge_e": 1.71}, "Hf": {"coordination": 5.9, "bond_A": 2.177, "bader_charge_e": 2.43}, "Zn": {"coordination": 5.7, "bond_A": 2.214, "bader_charge_e": 1.17}, "N": {"coordination": 5.7, "bond_A": 2.158, "bader_charge_e": -1.75}}}, "r²SCAN": {"a_A": 4.364}, "PBEsol": {"a_A": 4.351}, "LDA": {"a_A": 4.311}, "gap_eV": {"r²SCAN+rVV10": 1.96, "r²SCAN": 2.0, "PBEsol": 1.45, "LDA": 1.51, "HSE06": 2.76}, "last_filled_and_first_empty_levels'_shifts_from_the_wurtzite_phase_eV": {"HSE06": [-0.09, 0.15]}}, "zinc blende": {"search": "PET-MAD relaxed 51 starts, of which 51 kept this phase, and r²SCAN+rVV10 refined 2.", "r²SCAN+rVV10": {"a_A": 4.622, "volume_per_cation_site_A3": 24.69, "by_element": {"Ga": {"coordination": 3.9, "bond_A": 1.956, "bader_charge_e": 1.63}, "Hf": {"coordination": 4.0, "bond_A": 2.042, "bader_charge_e": 2.31}, "Zn": {"coordination": 3.9, "bond_A": 2.038, "bader_charge_e": 1.09}, "N": {"coordination": 3.9, "bond_A": 1.997, "bader_charge_e": -1.66}}}, "r²SCAN": {"a_A": 4.634}, "PBEsol": {"a_A": 4.623}, "LDA": {"a_A": 4.579}, "gap_eV": {"r²SCAN+rVV10": 1.6, "r²SCAN": 1.62, "PBEsol": 1.22, "LDA": 1.35, "HSE06": 2.39}, "last_filled_and_first_empty_levels'_shifts_from_the_wurtzite_phase_eV": {"HSE06": [-0.07, -0.2]}}}, "r²SCAN+rVV10_structure_of_the_wurtzite_phase": {"cell_A": [[9.912, 0.0, 0.0], [0.0, 11.445, 0.0], [0.0, 0.0, 10.413]], "fractional_positions": {"Ga": "0.9975 0.0080 0.0060; 0.1657 0.2441 0.0016; 0.9998 0.0083 0.5020; 0.1623 0.2459 0.5031; 0.0045 0.1712 0.7513; 0.1712 0.4089 0.7481; 0.9975 0.6666 0.2550; 0.9976 0.4942 0.5113; 0.9974 0.6606 0.7452; 0.3252 0.1655 0.2525; 0.5015 0.4075 0.2517; 0.4985 0.2433 0.5119; 0.4989 0.9258 0.2519; 0.4947 0.9359 0.7540; 0.8361 0.2435 0.9921; 0.6696 0.0013 0.5013; 0.8376 0.2447 0.5090; 0.6673 0.1697 0.7488; 0.8295 0.4118 0.7489; 0.6644 0.4945 0.9939; 0.8419 0.9184 0.2550; 0.6702 0.4918 0.5095; 0.8340 0.7497 0.5005; 0.6773 0.6569 0.7556", "Zn": "0.0098 0.1614 0.2524; 0.1684 0.4050 0.2511; 0.1645 0.9319 0.2517; 0.1707 0.9302 0.7530; 0.3298 0.0061 0.0052; 0.3283 0.0098 0.4999; 0.3288 0.1614 0.7457; 0.4981 0.4161 0.7488; 0.3313 0.4933 0.0033; 0.3259 0.6605 0.7555; 0.6720 0.9989 0.0010; 0.8340 0.7573 0.0021", "Hf": "0.0024 0.4970 0.9899; 0.1529 0.7634 0.9923; 0.1607 0.7579 0.5051; 0.4947 0.2499 0.9838; 0.5043 0.7571 0.9704; 0.3321 0.6690 0.2291; 0.3323 0.4921 0.4902; 0.5034 0.7559 0.5194; 0.6683 0.1601 0.2462; 0.8406 0.4113 0.2515; 0.6697 0.6681 0.2435; 0.8366 0.9180 0.7487", "N": "0.9916 0.9990 0.1895; 0.1703 0.2455 0.1857; 0.9965 0.1690 0.4456; 0.1541 0.4139 0.4468; 0.9965 0.0119 0.6885; 0.1604 0.2521 0.6876; 0.9991 0.1698 0.9389; 0.1686 0.4085 0.9357; 0.0005 0.5066 0.1874; 0.1531 0.7467 0.1922; 0.9920 0.6595 0.4441; 0.1541 0.9220 0.4460; 0.9977 0.4949 0.6990; 0.1570 0.7477 0.6987; 0.9926 0.6649 0.9311; 0.1569 0.9307 0.9450; 0.3412 0.0038 0.2007; 0.4977 0.2491 0.1873; 0.3328 0.1803 0.4389; 0.5142 0.4085 0.4406; 0.3375 0.9948 0.6855; 0.5068 0.2475 0.6949; 0.3231 0.1702 0.9397; 0.5018 0.4235 0.9450; 0.3431 0.4960 0.2130; 0.5059 0.7597 0.1789; 0.3372 0.6730 0.4358; 0.5134 0.9148 0.4402; 0.3258 0.4977 0.6827; 0.5110 0.7506 0.7184; 0.3255 0.6696 0.9641; 0.5018 0.9279 0.9366; 0.6715 0.9892 0.1990; 0.8333 0.2484 0.1819; 0.6699 0.1660 0.4444; 0.8343 0.4130 0.4489; 0.6645 0.0054 0.6883; 0.8335 0.2502 0.6944; 0.6741 0.1675 0.9386; 0.8271 0.4101 0.9410; 0.6667 0.4940 0.1896; 0.8401 0.7520 0.2009; 0.6675 0.6623 0.4438; 0.8345 0.9150 0.4481; 0.6738 0.5003 0.6918; 0.8340 0.7416 0.6872; 0.6768 0.6567 0.9448; 0.8415 0.9208 0.9397"}}, "run_times": ["one phase's search with PET-MAD, and its r²SCAN+rVV10 relaxations in our DFT code, 6 runs (96 atoms): 148 to 260 s each on 8 vCPUs (AMD EPYC).", "one route's r²SCAN+rVV10 relaxations and elastic bands in our DFT code, with starts and steps from PET-MAD (96 atoms): 1,006 s on 8 vCPUs (AMD EPYC).", "r²SCAN+rVV10 single points in our DFT code, with a search for lower electronic states and Bader charges (96 atoms): 691 s on 16 vCPUs (AMD EPYC).", "the phases, bands and saddle relaxed again in r²SCAN, in our DFT code, with steps from PET-MAD (96 atoms): 855 s on 8 vCPUs (AMD EPYC).", "r²SCAN single points in our DFT code, with a search for lower electronic states (96 atoms): 348 s on 16 vCPUs (AMD EPYC).", "the phases, bands and saddle relaxed again in PBEsol, in our DFT code, with steps from PET-MAD (96 atoms): 534 s on 8 vCPUs (AMD EPYC).", "PBEsol single points in our DFT code, with a search for lower electronic states (96 atoms): 92 s on 16 vCPUs (AMD EPYC).", "the phases, bands and saddle relaxed again in LDA, in our DFT code, with steps from PET-MAD (96 atoms): 726 s on 8 vCPUs (AMD EPYC).", "LDA single points in our DFT code, with a search for lower electronic states (96 atoms): 199 s on 16 vCPUs (Intel Xeon).", "HSE06 single points in our DFT code, with a search for lower electronic states (96 atoms): 138 s on one H200."]}